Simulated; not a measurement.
{"formula": "CdZnF4", "space_group": "I4_1/a", "property": "spin–orbit splittings at the band edges", "method": {"name": "r²SCAN with spin–orbit coupling", "program": "dft", "known_error": "In our tests on 11 semiconductors with no atom heavier than tellurium, r²SCAN's split-off energies were typically 5% under the measured ones (in Carrier and Wei, arXiv:cond-mat/0403409), while its gaps are usually too narrow, and its spin splittings have had only one test against measurement (Sakano et al., arXiv:1205.3005)."}, "notes": ["The bands, and so the gap, were made self-consistent with spin–orbit coupling, with no atom moved.", "The crystal has an inversion, which with time reversal keeps every level twofold, so no band's spins are split.", "Coordinates of k are in the reciprocal axes of the conventional cell.", "The remaining notes are on the crystal's structure and ground state.", "The gap of a halide in r²SCAN is typically 25 to 35% too narrow, by our tests."], "structure": {"origin_choice": 2, "cell": {"a": 5.221, "c": 10.872}, "sites": [["Cd", "4a", 0, 0.25, 0.125], ["Zn", "4b", 0, 0.25, 0.625], ["F", "16f", 0.1871, 0.0066, 0.2838]], "relaxed_in": "r²SCAN", "starting_structure": "a calculated one, made by putting other elements into a structure from the Materials Project or the Crystallography Open Database and relaxing it with the learned potential PET-OMat"}, "values": {"r²SCAN_gap_without_the_coupling_eV": 4.21, "r²SCAN_gap_with_the_coupling_eV": 4.2, "valence_top_at": "near k = (0.36, 0.01, 0.04)", "conduction_bottom_at": "Γ", "valence_spin_splitting_meV": 0, "valence_spin_splitting_coefficient_α_eV_Å": 0, "conduction_spin_splitting_meV": 0, "conduction_spin_splitting_coefficient_α_eV_Å": 0}, "ground_state": {"method": "r²SCAN", "program": "dft", "energy_above_hull_meV_per_atom": 22, "magnetic_order": "none"}, "notes_on_the_results": {"notes": ["Without the coupling, neither edge is a threefold level that lies clear of the other bands, so no split-off energy is given."]}, "run_times": {"this_property": ["r²SCAN+SOC single point with band energies (12 atoms, 75 k-points, with a search for the band edges over many further k-points): 14 s on 16 vCPUs (Intel Xeon)."]}}